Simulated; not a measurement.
{"formula": "Ti2CrMnIr2Al2", "space_group": "P-4m2", "property": "electric field gradients and quadrupole couplings", "method": {"name": "r²SCAN", "program": "dft", "known_error": "These runs use the DFT code's usual PAW data, as the ground state did."}, "notes": ["The gradients are for atoms at rest. Vzz is the tensor's principal value of largest size. A coupling is the size of eQVzz/h, for the isotope's tabulated quadrupole moment Q (Stone, IAEA, INDC(NDS)-0833, 2021). A site's number counts its element's sites in the structure's order.", "Spin–orbit coupling is left out, which can move the gradients at and beside Ir. In our tests it moved some heavy elements' by next to nothing, and Bi's in Bi₂Se₃ by over half.", "The remaining notes are on the crystal's structure and ground state.", "r²SCAN can choose the wrong magnetic order, or give one to a crystal that really has none."], "caution": "Some of these results are doubtful; see the notes after them.", "structure": {"cell": {"a": 4.266, "c": 6.089}, "sites": [["Ti", "2g", 0, 0.5, 0.2638], ["Cr", "1a", 0, 0, 0], ["Mn", "1c", 0.5, 0.5, 0.5], ["Ir", "1b", 0.5, 0.5, 0], ["Ir", "1d", 0, 0, 0.5], ["Al", "2g", 0, 0.5, 0.7405]], "relaxed_in": "r²SCAN", "starting_structure": "a calculated one from the Open Quantum Materials Database"}, "values": {"sites": {"Ti": {"Vzz_1e21_V_per_m2": -1.88, "asymmetry": 0.92, "isotope": "49Ti", "quadrupole_coupling_size_MHz": 11.2, "highest_NQR_line_MHz": 2.18}, "Cr": {"Vzz_1e21_V_per_m2": 1.64, "asymmetry": 0.07, "isotope": "53Cr", "quadrupole_coupling_size_MHz": 5.96, "highest_NQR_line_MHz": 2.98}, "Mn": {"Vzz_1e21_V_per_m2": -1.4, "asymmetry": 0.1, "isotope": "55Mn", "quadrupole_coupling_size_MHz": 11.2, "highest_NQR_line_MHz": 3.34}, "Ir1": {"Vzz_1e21_V_per_m2": -3.73, "asymmetry": 0.04, "Vzz_axis": "along c", "isotope": "191Ir", "quadrupole_coupling_size_MHz": 73.6, "highest_NQR_line_MHz": 36.8}, "Ir2": {"Vzz_1e21_V_per_m2": 7.11, "asymmetry": 0.12, "Vzz_axis": "along c", "isotope": "191Ir", "quadrupole_coupling_size_MHz": 140, "highest_NQR_line_MHz": 70.3}, "Al": {"Vzz_1e21_V_per_m2": -0.32, "asymmetry": 0.6, "isotope": "27Al", "quadrupole_coupling_size_MHz": 1.14, "highest_NQR_line_MHz": 0.324}}}, "ground_state": {"method": "r²SCAN", "program": "dft", "energy_above_hull_meV_per_atom": 0, "magnetic_order": "antiferromagnetic"}, "notes_on_the_results": {"notes": ["By Löwdin's projections in the DFT code, Ir1's d orbitals hold 8.05 electrons, and dxy + dx²−y² − (dxz + dyz)/2 − dz² is +0.01, with z along the axis of Vzz; Ir2's d orbitals hold 8.01 electrons, and dxy + dx²−y² − (dxz + dyz)/2 − dz² is 0.00, with z along the axis of Vzz. These counts move charge from anions to cations, so they compare only between sites with like neighbours, and to about 0.03 electron. A positive imbalance makes Vzz more positive, but uneven p orbitals, which aren't counted, often outweigh it.", "The gradient at Ir1 and Ir2 is less sure than the known error says.", "The gradients are those of the magnetic state, whose order, uneven filling of the orbitals or slight distortion can give a site a gradient or an asymmetry that the structure's symmetry forbids. Where it makes a site's atoms differ, the largest is given. Vzz runs from −0.32 to −0.26 at Al. An NQR line leaves out the hyperfine field of that order, which would split it.", "Where the asymmetry is near 1, Vzz's sign and axis say little.", "The remaining notes are on the crystal's structure and ground state.", "Calculated moments can open a gap as narrow as this crystal's in one that is really a metal, as r²SCAN's do in TaSe₂, though a real gap may also be wider."]}, "run_times": {"this_property": ["r²SCAN single point with electric field gradients (16 atoms, 180 k-points, spin-polarised): 2.3 min on 4 vCPUs (Intel Xeon).", "r²SCAN single point (16 atoms, 180 k-points, spin-polarised): 41 s on 16 vCPUs (AMD EPYC).", "Together these used 20 vCPU-minutes."]}}